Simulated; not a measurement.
{"material": "amorphous Zn₇₆Ge₁₅Si₉ oxide", "family": "amorphous oxide semiconductors", "design": {"base": "Zn", "second": "Si", "second_percent": 9, "third": "Ge", "third_percent": 15, "fourth": null, "fourth_percent": 0}, "nominal_atomic_percent": {"Ge": 6.7, "O": 55.36, "Si": 4.02, "Zn": 33.93}, "method": "One cell of this glass, which learned potentials quenched from the melt and DFT then relaxed. One cell's values scatter about the glass's. Springs kept the hot anions from pairing. So fast a quench leaves more disorder than a real glass has, and the composition may really crystallise or unmix. VASP then calculated the cells in r²SCAN+rVV10 at one k-point, without spin. A cell counts as relaxed if no force is over 0.15 eV/Å. A learned potential proposes how the ions follow a strain or a field, and directions in which it slides are pinned. That can leave one cell's modulus a fifth too high. The moduli are Voigt's averages, an upper bound. Neighbours are counted within 1.32 times the cation's usual distance to its three nearest anions, and their means are over the cations. The mean bond length averages each kind of bond's median. The formation energy is from the elements' crystals and molecules, whose runs had their own cutoff and k-meshes, with no correction. The electrons' responses are plain r²SCAN's. The spectrum is of independent electrons on a finer mesh, with the empty bands raised by HSE06's shift. Tauc's line is fitted where α is 30,000 to 200,000 per cm, and no gap is given where it ends well below the cells' lowest transitions. The index is at 633 nm, from ε∞ in a finite field, with that spectrum's dispersion.", "check_against_measurements": {"summary": "Against measurements on dense films and bulk glasses of oxides and oxynitrides, this method's mean error, and its root-mean-square error in a change, were: density 1% low and 5% (45 cases); Young's modulus 18% low and 21% (29 cases); index 1% high and 3% (34 cases); dielectric constant κ 3% low and 37% (76 cases); Tauc gap 13% low and 23% (31 cases, and 1 with no value). Over amorphous materials of all sorts, they were 1% high and 2% for 50 bond lengths, and 1% high and 13% for 53 coordination numbers. No formation energy or thermal conductivity was compared.", "properties": {"density": {"bar": "met", "least_change_taken_as_resolved": "12%"}, "Young's modulus": {"bar": "missed, with an error in a change of 21% (23% among films), against a bar of 11% and 64% for predicting no change", "least_change_taken_as_resolved": "26%"}, "refractive index": {"bar": "missed, with an error in a change of 4.1% among films, against a bar of 3.5% and 19% for predicting no change", "least_change_taken_as_resolved": "7%"}, "dielectric constant κ": {"bar": "missed, with an error in a change of 37% (45% among films), against a bar of 15% and 90% for predicting no change", "least_change_taken_as_resolved": "57%"}, "mean bond length": {"bar": "missed, with an error in a change of 2.7% among films, against a bar of 2% and 22% for predicting no change", "least_change_taken_as_resolved": "4%"}, "mean coordination number": {"bar": "missed, with an error in a change of 13% (15% among films), against a bar of 10% and 69% for predicting no change", "least_change_taken_as_resolved": "17%"}}}, "atoms_in_the_cell": {"Ge": 6, "O": 54, "Si": 4, "Zn": 34}, "density_g_per_cm3": 5.088, "youngs_modulus_gpa": 82.726, "mean_coordination": 4.136, "mean_bond_length_angstrom": 1.911, "formation_energy_ev_per_atom": -1.788, "bulk_modulus_gpa": 90.404, "shear_modulus_gpa": 30.696, "failures": [], "structure_from_the_learned_potential": {"cubic_cell_side_angstrom": 10.606, "positions_angstrom": {"Ge": [[2.291, 6.085, 2.815], [9.905, 0.21, 2.509], [8.673, 5.082, 2.721], [10.509, 8.031, 9.458], [6.217, 7.742, 5.748], [5.06, 8.806, 0.744]], "O": [[4.526, 0.522, 3.101], [9.29, 0.754, 4.088], [8.689, 9.637, 1.997], [0.689, 6.483, 9.262], [8.076, 0.126, 6.939], [8.376, 4.749, 8.361], [6.495, 5.065, 10.239], [2.167, 2.028, 3.042], [2.903, 5.238, 6.68], [9.361, 2.461, 9.127], [4.511, 3.152, 1.136], [4.489, 8.546, 5.313], [1.77, 10.17, 5.604], [5.318, 4.424, 7.282], [9.211, 2.955, 6.461], [8.12, 10.315, 9.537], [8.936, 6.694, 3.56], [1.471, 2.909, 5.393], [1.228, 6.656, 1.55], [3.895, 7.928, 10.197], [3.207, 2.982, 8.156], [2.599, 0.892, 0.511], [9.303, 4.824, 1.055], [0.821, 9.94, 2.707], [5.469, 6.269, 4.934], [10.246, 1.505, 1.398], [1.7, 4.581, 3.488], [0.373, 4.159, 7.885], [3.811, 5.809, 1.981], [6.932, 5.015, 2.602], [3.482, 10.322, 8.243], [3.572, 8.973, 1.887], [7.9, 6.978, 6.03], [5.894, 8.122, 7.488], [6.406, 8.058, 10.345], [6.644, 2.703, 5.087], [9.397, 3.918, 3.765], [3.984, 3.466, 4.449], [1.525, 3.77, 0.064], [2.241, 7.255, 4.112], [3.781, 5.312, 9.234], [4.863, 0.969, 6.203], [6.96, 9.007, 4.662], [5.927, 8.092, 2.304], [7.367, 2.271, 0.973], [0.981, 9.137, 10.286], [10.433, 6.017, 5.818], [6.217, 1.988, 8.585], [2.338, 7.76, 7.226], [9.139, 7.479, 10.41], [0.844, 1.017, 8.178], [9.958, 8.507, 5.13], [10.016, 8.885, 8.011], [5.48, 10.48, 0.387]], "Si": [[2.429, 3.223, 4.086], [3.783, 4.482, 7.816], [9.446, 3.605, 7.94], [9.301, 6.995, 5.226]], "Zn": [[1.119, 8.826, 4.21], [0.489, 5.387, 0.262], [9.098, 2.741, 0.455], [1.205, 5.964, 7.451], [3.833, 8.411, 8.311], [8.455, 2.439, 4.6], [8.031, 8.991, 0.303], [2.617, 0.116, 2.419], [6.734, 1.509, 6.702], [3.409, 4.408, 0.334], [1.389, 2.838, 8.906], [5.02, 1.772, 4.404], [6.603, 3.886, 8.659], [7.758, 8.308, 3.005], [10.57, 4.132, 5.41], [2.019, 0.032, 9.511], [6.268, 3.802, 1.171], [5.441, 6.25, 2.916], [8.258, 5.818, 10.045], [2.232, 8.138, 0.75], [7.212, 9.333, 8.158], [4.921, 9.325, 3.572], [3.349, 6.905, 5.696], [9.492, 0.545, 8.371], [4.481, 1.305, 1.181], [0.921, 9.017, 6.901], [6.882, 1.064, 10.199], [3.669, 10.096, 6.191], [5.588, 4.342, 5.355], [1.297, 1.302, 6.319], [5.294, 6.485, 9.772], [1.445, 2.281, 1.273], [8.604, 9.972, 5.292], [4.392, 1.436, 8.115]]}}, "structure_relaxed_by_dft": {"cubic_cell_side_angstrom": 10.586, "positions_angstrom": {"Ge": [[2.279, 6.078, 2.802], [9.895, 0.214, 2.502], [8.665, 5.073, 2.72], [10.478, 8.018, 9.44], [6.199, 7.728, 5.744], [5.045, 8.786, 0.731]], "O": [[4.532, 0.521, 3.084], [9.304, 0.759, 4.092], [8.664, 9.623, 2.012], [0.704, 6.48, 9.249], [8.049, 0.109, 6.942], [8.355, 4.756, 8.34], [6.471, 5.058, 10.234], [2.158, 2.018, 3.043], [2.892, 5.217, 6.642], [9.337, 2.467, 9.123], [4.489, 3.156, 1.112], [4.487, 8.532, 5.304], [1.761, 10.154, 5.579], [5.317, 4.41, 7.261], [9.195, 2.941, 6.453], [8.121, 10.296, 9.539], [8.938, 6.685, 3.555], [1.485, 2.907, 5.393], [1.195, 6.657, 1.559], [3.869, 7.907, 10.18], [3.198, 2.971, 8.136], [2.595, 0.89, 0.512], [9.276, 4.811, 1.046], [0.825, 9.907, 2.681], [5.453, 6.253, 4.919], [10.227, 1.502, 1.378], [1.688, 4.571, 3.473], [0.374, 4.155, 7.872], [3.798, 5.797, 1.959], [6.919, 5.004, 2.619], [3.479, 10.29, 8.228], [3.567, 8.951, 1.893], [7.884, 6.961, 6.011], [5.875, 8.08, 7.494], [6.396, 8.051, 10.292], [6.64, 2.692, 5.068], [9.404, 3.907, 3.756], [3.988, 3.475, 4.42], [1.513, 3.771, 0.068], [2.249, 7.242, 4.104], [3.769, 5.313, 9.193], [4.852, 0.966, 6.188], [6.946, 9.0, 4.656], [5.933, 8.069, 2.282], [7.349, 2.251, 1.016], [0.955, 9.14, 10.27], [10.427, 6.007, 5.813], [6.21, 1.979, 8.579], [2.332, 7.747, 7.202], [9.118, 7.456, 10.408], [0.834, 1.011, 8.159], [9.953, 8.497, 5.125], [9.973, 8.854, 7.984], [5.465, 10.46, 0.369]], "Si": [[2.429, 3.222, 4.078], [3.775, 4.467, 7.782], [9.425, 3.603, 7.929], [9.294, 6.986, 5.223]], "Zn": [[1.131, 8.806, 4.189], [0.473, 5.383, 0.258], [9.069, 2.755, 0.462], [1.21, 5.963, 7.436], [3.831, 8.378, 8.294], [8.451, 2.436, 4.588], [8.013, 8.976, 0.325], [2.617, 0.12, 2.433], [6.722, 1.502, 6.692], [3.394, 4.423, 0.317], [1.387, 2.83, 8.897], [5.008, 1.767, 4.393], [6.582, 3.877, 8.657], [7.752, 8.285, 3.017], [10.564, 4.124, 5.405], [2.017, 0.029, 9.493], [6.249, 3.791, 1.193], [5.421, 6.24, 2.902], [8.226, 5.815, 10.019], [2.203, 8.144, 0.761], [7.202, 9.294, 8.17], [4.928, 9.307, 3.561], [3.358, 6.88, 5.679], [9.475, 0.538, 8.367], [4.474, 1.308, 1.165], [0.909, 8.996, 6.88], [6.879, 1.063, 10.193], [3.654, 10.073, 6.182], [5.602, 4.333, 5.332], [1.288, 1.299, 6.305], [5.282, 6.477, 9.737], [1.444, 2.282, 1.27], [8.598, 9.965, 5.29], [4.384, 1.428, 8.101]]}}, "run_times": ["melt and quench on the learned potential PET-MAD-S 1.6 (with VASP's single points, to correct its pressure), 6 runs (98 to 103 atoms): 2,303 to 4,551 s each on 16 vCPUs (AMD EPYC, Intel Xeon).", "r²SCAN+rVV10 relaxation in VASP, 6 runs (98 to 103 atoms): 579 to 2,364 s each on 16 vCPUs (AMD EPYC).", "r²SCAN response to a field in VASP, 4 runs (101 to 103 atoms): 2,551 to 3,553 s each on 16 vCPUs (AMD EPYC).", "r²SCAN+rVV10 force constants in VASP, 4 runs (101 to 103 atoms): 1,411 to 1,729 s each on 16 vCPUs (AMD EPYC).", "r²SCAN+rVV10 elastic constants in VASP, 6 runs (98 to 103 atoms): 1,710 to 2,770 s each on 16 vCPUs (AMD EPYC, Intel Xeon).", "HSE06 levels in VASP, 4 runs (101 to 103 atoms): 224 to 457 s each on 16 vCPUs (AMD EPYC, Intel Xeon).", "r²SCAN optical spectrum in VASP, 4 runs (101 to 103 atoms): 1,828 to 2,264 s each on 16 vCPUs (AMD EPYC, Intel Xeon).", "r²SCAN response to a field in VASP (again, by damped steps, as the Born charges had missed their sum rule) (103 atoms): 2,118 s on 16 vCPUs (Intel Xeon)."]}